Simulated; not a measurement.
{"formula": "Ca3Ir2Ga3", "space_group": "Pnma", "property": "Mössbauer parameters", "of": {"nucleus": "193Ir"}, "method": {"name": "r²SCAN", "program": "dft", "known_error": "These runs use's own PAW data, which differ from the ground state's."}, "notes": ["Spin–orbit coupling is left out, which can move the gradients at and beside Ir. In our tests it moved some heavy elements' by next to nothing, and Bi's in Bi₂Se₃ by over half."], "values": {"sites": {"Ir": {"isomer_shift_mm_per_s": 0.8, "quadrupole_splitting_mm_per_s": -2.1, "Vzz_1e21_V_per_m2": -13.0, "asymmetry": 0.55, "Vzz_axis": "at 30° to its shortest bond (to Ga)"}}}, "structure": {"cell": {"a": 8.098, "b": 14.77, "c": 5.813}, "sites": [["Ca", "4c", 0.201, 0.25, 0.1199], ["Ca", "8d", 0.0488, 0.1075, 0.6131], ["Ir", "8d", 0.1081, 0.5975, 0.8955], ["Ga", "4c", 0.3587, 0.25, 0.5716], ["Ga", "8d", 0.1788, 0.0397, 0.1295]], "relaxed_in": "r²SCAN", "starting_structure": "a calculated one from the Materials Project"}, "ground_state": {"method": "r²SCAN", "program": "dft", "energy_above_hull_meV_per_atom": 0, "magnetic_order": "none"}, "notes_on_the_results": {"notes": ["The parameters are for atoms at rest. Velocities are for the γ ray of 73 keV. The splitting has the sign of eQVzz, for the ground level's tabulated quadrupole moment Q of +751 mb (Stone, IAEA, INDC(NDS)-0833, 2021).", "By Löwdin's projections in the DFT code, Ir's d orbitals hold 8.16 electrons, and dxy + dx²−y² − (dxz + dyz)/2 − dz² is +0.05, with z along the axis of Vzz. These counts move charge from anions to cations, so they compare only between sites with like neighbours, and to about 0.03 electron. A positive imbalance makes Vzz more positive, but uneven p orbitals, which aren't counted, often outweigh it.", "The isomer shift is against Ir metal, from the density at the nucleus by a straight line that is fitted to the measured shifts of 7 sites. So few sites make the known error itself unsure, and five of them are complex ions, which we calculated in salts of our own choice."]}, "run_times": {"this_property": ["r²SCAN single point with electric field gradients (32 atoms, 140 k-points): 3.0 min on 4 vCPUs (Intel Xeon).", "r²SCAN single point with electric field gradients on a coarser k-mesh as a check (32 atoms, 105 k-points): 63 s on 4 vCPUs (Intel Xeon).", "r²SCAN single point (32 atoms, 120 k-points): 70 s on 16 vCPUs (AMD EPYC).", "Together these used 35 vCPU-minutes."]}}